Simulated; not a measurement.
{"formula": "Bi2ZnFeO6", "space_group": "R3", "property": "orbital make-up of the electronic states", "method": {"name": "r²SCAN+U (U = 2.5 eV on Fe), with Löwdin's projections of the states", "program": "our DFT code", "known_error": "In our tests on eleven compounds of Cr to Ni, VASP's U, which acts on other orbitals than our DFT code's, gave the d states 1 to 9 points more of the valence edge, in one made the lowest empty state another band's, and moved the d states' centre up by up to 0.4 eV and the anion's p down by up to 0.6 in the five where those were compared, while another choice of orbitals often changes a share by 10 to 60% of itself."}, "notes": ["Our DFT code projects the states on free atoms' orbitals, made orthogonal by Löwdin's method, and our own script averages over energy, so counts and shares are approximate.", "A shell's centre is the mean energy of the middle 80% of its filled states, over all its element's atoms, and its marks are the means around their 10% and 90% points. Its count includes its share of the bonds, so a formally empty shell has one too.", "What a shell has below the lowest energy that is counted, as in the 2s bands of N, O and F, is left out, so its count can be short.", "In our tests against measurement (in arXiv:1505.05245 and arXiv:2007.11150), r²SCAN put the d states of Zn and Cd 1.6 to 3.2 eV too high.", "Energies are from the valence-band top, and states are counted down to −12 eV, or −17 for Bi 6s and Zn 3d. A shell may have gaps between its marks, so its centre is a mean and needn't be a level. Weight in a distant band can pull a mark far out, and the centre too.", "The U lowers the filled states of the shell that it acts on and raises the empty ones, so these figures depend on its size.", "The shares of the highest filled and the lowest empty state are means over any states that are degenerate with them. Those within 0.3 eV can differ, since a flatter band nearby can outweigh that state.", "The rest of the states lies in shells that aren't named, such as most elements' outer s, or in no orbital, as between the atoms. Most metals' empty p shells aren't projected on, so their neighbours' counts and shares take in part of that weight.", "These states are calculated without spin–orbit coupling, which would split Bi 6p.", "The remaining notes are on the crystal's structure and ground state.", "In our tests on oxides, the gap in r²SCAN with a U missed measured ones by 0.5 eV on average, and was about as often too wide as too narrow.", "r²SCAN+U can choose the wrong magnetic order, or give one to a crystal that really has none."], "caution": "The crystal's structure or ground state is in some doubt; see the notes after the results.", "structure": {"cell": {"a": 5.564, "c": 14.193}, "sites": [["Bi", "3a", 0, 0, 0], ["Bi", "3a", 0, 0, 0.4926], ["Zn", "3a", 0, 0, 0.2193], ["Fe", "3a", 0, 0, 0.7141], ["O", "9b", 0.0723, 0.7097, 0.2794], ["O", "9b", 0.0902, 0.3484, 0.7766]], "relaxed_in": "r²SCAN+U (U = 2.5 eV on Fe)", "starting_structure": "a calculated one from the Alexandria database"}, "values": {"filled_shells": {"Bi 6s": {"electrons_per_atom": 1.7, "centre_eV": -8.61, "lower_mark_eV": -10.3, "upper_mark_eV": -0.9}, "Bi 6p": {"electrons_per_atom": 1.3, "centre_eV": -4.08, "lower_mark_eV": -6.1, "upper_mark_eV": -2.0}, "Zn 3d": {"electrons_per_atom": 9.9, "centre_eV": -4.98, "lower_mark_eV": -5.7, "upper_mark_eV": -2.9}, "Fe 3d": {"electrons_per_atom": 5.7, "centre_eV": -5.81, "lower_mark_eV": -7.0, "upper_mark_eV": -1.9}, "O 2p": {"electrons_per_atom": 5.1, "centre_eV": -2.99, "lower_mark_eV": -6.0, "upper_mark_eV": -0.8}}, "shares_within_0.3_eV_of_the_valence_band_top_percent": {"O 2p": 74, "Bi 6s": 15, "Fe 3d": 4, "Bi 6p": 3, "Zn 3d": 1, "the rest": 2}, "shares_within_0.3_eV_of_the_conduction_band_bottom_percent": {"O 2p": 69, "Bi 6s": 19, "Fe 3d": 5, "Bi 6p": 3, "Zn 3d": 1, "the rest": 3}, "shares_of_the_highest_filled_state_percent": {"O 2p": 74, "Bi 6s": 18, "Fe 3d": 3, "Bi 6p": 2, "Zn 3d": 1, "the rest": 2}, "shares_of_the_lowest_empty_state_percent": {"O 2p": 68, "Bi 6s": 17, "Fe 3d": 5, "Bi 6p": 4, "Zn 3d": 1, "the rest": 4}}, "ground_state": {"method": "r²SCAN+U", "program": "our DFT code", "energy_above_hull_meV_per_atom": 88, "magnetic_order": "antiferromagnetic", "kind_of_order_is_decided_in_this_method": false}, "notes_on_the_results": {"notes": ["The remaining notes are on the crystal's structure and ground state.", "The magnetic order is undecided, since the states that were compared may fill their orbitals differently.", "In its magnetic order, a distortion strains the crystal by up to 0.5% and shifts atoms by up to 0.02 Å, which is averaged out in the structure that is given.", "The electrons with a U may settle in several states, and this is the lowest that a search found in this cell."]}, "run_times": {"this_property": ["Our DFT code, r²SCAN+U single point with density of states (20 atoms, 144 k-points, 864-point k-mesh for the density of states, spin-polarised): 8.1 min on 16 vCPUs (AMD EPYC)."]}}